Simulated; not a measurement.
{"formula": "MgZn2Sb2", "space_group": "P-3m1", "property": "electric field gradients and quadrupole couplings", "method": {"name": "r²SCAN", "program": "dft", "known_error": "In our tests on 74 crystals, 83 quadrupole couplings of various elements lay typically 10% from the measured ones, and within 25% four times in five, though small ones can be far off."}, "notes": ["The gradients are for atoms at rest. Vzz is the tensor's principal value of largest size. A coupling is the size of eQVzz/h, for the isotope's tabulated quadrupole moment Q (Stone, IAEA, INDC(NDS)-0833, 2021).", "Spin–orbit coupling is left out, which can move the gradients at and beside Sb. In our tests it moved some heavy elements' by next to nothing, and Bi's in Bi₂Se₃ by over half."], "caution": "Some of these results are doubtful; see the notes after them.", "values": {"sites": {"Mg": {"Vzz_1e21_V_per_m2": 0.12, "asymmetry": 0.0, "isotope": "25Mg", "quadrupole_coupling_size_MHz": 0.587, "highest_NQR_line_MHz": 0.176}, "Zn": {"Vzz_1e21_V_per_m2": 0.06, "asymmetry": 0.0, "isotope": "67Zn", "quadrupole_coupling_size_MHz": 0.173, "highest_NQR_line_MHz": 0.052}, "Sb": {"Vzz_1e21_V_per_m2": 3.89, "asymmetry": 0.0, "Vzz_axis": "along c (towards a neighbouring Zn)", "isotope": "121Sb", "quadrupole_coupling_size_MHz": 51.1, "highest_NQR_line_MHz": 15.3}}}, "structure": {"cell": {"a": 4.333, "c": 7.209}, "sites": [["Mg", "1a", 0, 0, 0], ["Zn", "2d", "1/3", "2/3", 0.3802], ["Sb", "2d", "1/3", "2/3", 0.762]], "relaxed_in": "r²SCAN", "starting_structure": "a calculated one from the Materials Project"}, "ground_state": {"method": "r²SCAN", "program": "dft", "energy_above_hull_meV_per_atom": 20, "magnetic_order": "none"}, "notes_on_the_results": {"notes": ["By Löwdin's projections, Sb's p orbital along the axis of Vzz holds 1.54 electrons, and the two across it 1.57 each on average. These counts move charge from anions to cations, so they compare only between sites with like neighbours, and to about 0.03 electron. In our tests an imbalance of under 0.2 electron followed the gradient poorly.", "At Mg and Zn, a coarser mesh of k-points may change the gradient by up to a quarter, or by 0.04 × 10²¹ V/m² where it is small."]}, "run_times": {"this_property": ["r²SCAN single point with electric field gradients (5 atoms, 3,600 k-points): 10 s on 16 vCPUs (AMD EPYC).", "r²SCAN single point with electric field gradients (5 atoms, 1,944 k-points): 25 s on 4 vCPUs (AMD EPYC).", "r²SCAN single point (5 atoms, 972 k-points): 14 s on 4 vCPUs (AMD EPYC).", "Together these used 5.3 vCPU-minutes."]}}